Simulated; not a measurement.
{"formula": "V2ZnC", "space_group": "R3m", "property": "Bader charges", "method": {"name": "r²SCAN, with Bader's analysis of the density", "program": "our DFT code", "known_error": "In our tests on over 100 crystals, our DFT code's and VASP's mean charges of an element differed by 0.01 e in the median, and by about 0.3 e at most, in perchlorates, where our DFT code's match a calculation with all the electrons."}, "notes": ["Sites are numbered by element in the order of the structure's list, and are given only where an element's atoms differ by 0.05 e or more.", "A Bader charge is not an oxidation state: in a salt it's usually smaller, and in an alloy it also counts how the atoms share the space.", "Our own script averages the atoms' charges, and gives any maximum of the density on a bond between two like atoms of a non-metal or metalloid to those atoms.", "Electrons between the atoms, as in an electride, count as an atom's unless the density has a maximum there."], "values": {"mean_charges_e": {"V": 1.16, "Zn": -0.49, "C": -1.83}, "charges_of_unlike_sites_e": {"V1": 1.19, "V2": 1.13}, "mean_basin_volumes_Å3": {"V": 10.0, "Zn": 16.9, "C": 10.4}}, "structure": {"cell": {"a": 2.883, "c": 19.681}, "sites": [["V", "3a", 0, 0, 0], ["V", "3a", 0, 0, 0.2211], ["Zn", "3a", 0, 0, 0.4433], ["C", "3a", 0, 0, 0.6108]], "relaxed_in": "r²SCAN", "starting_structure": "a calculated one from the Alexandria database"}, "ground_state": {"method": "r²SCAN", "program": "our DFT code", "energy_above_hull_meV_per_atom": 29, "magnetic_order": "none"}, "notes_on_the_results": {"notes": ["The remaining notes are on the crystal's structure and ground state.", "Another structure of this formula, one from OQMD in space group P6_3/mmc, lies 23 meV per atom below the crystal."]}, "run_times": {"this_property": ["Our DFT code, r²SCAN single point with Bader charges (4 atoms, 5,488 k-points): 34 s on 4 vCPUs (AMD EPYC)."]}}